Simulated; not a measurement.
{"formula": "Sc2MnIr5B2", "space_group": "P4/mbm", "property": "electric field gradients and quadrupole couplings", "method": {"name": "r²SCAN", "program": "dft", "known_error": "These runs use the DFT code's usual PAW data, as the ground state did."}, "notes": ["The gradients are for atoms at rest. Vzz is the tensor's principal value of largest size. A coupling is the size of eQVzz/h, for the isotope's tabulated quadrupole moment Q (Stone, IAEA, INDC(NDS)-0833, 2021). A site's number counts its element's sites in the structure's order.", "Spin–orbit coupling is left out, which can move the gradients at and beside Ir. In our tests it moved some heavy elements' by next to nothing, and Bi's in Bi₂Se₃ by over half.", "The gradients are those of the magnetic state, whose order, uneven filling of the orbitals or slight distortion can give a site a gradient or an asymmetry that the structure's symmetry forbids. Where it makes a site's atoms differ, the largest is given. An NQR line leaves out the hyperfine field of that order, which would split it.", "The remaining notes are on the crystal's structure and ground state.", "r²SCAN can give a metal moments that are too large, or that the real one lacks, and can choose the wrong order."], "caution": "Some of these results are doubtful; see the notes after them.", "structure": {"cell": {"a": 9.395, "c": 3.038}, "sites": [["Sc", "4g", 0.1765, 0.6765, 0], ["Mn", "2a", 0, 0, 0], ["Ir", "2c", 0, 0.5, 0.5], ["Ir", "8j", 0.0702, 0.2179, 0.5], ["B", "4g", 0.3754, 0.8754, 0]], "relaxed_in": "r²SCAN", "starting_structure": "a calculated one from the Materials Project"}, "values": {"sites": {"Sc": {"Vzz_1e21_V_per_m2": -0.91, "asymmetry": 0.22, "isotope": "45Sc", "quadrupole_coupling_size_MHz": 4.84, "highest_NQR_line_MHz": 1.03}, "Mn": {"Vzz_1e21_V_per_m2": 0.52, "asymmetry": 0.0, "isotope": "55Mn", "quadrupole_coupling_size_MHz": 4.17, "highest_NQR_line_MHz": 1.25}, "Ir1": {"Vzz_1e21_V_per_m2": 17.3, "asymmetry": 0.77, "Vzz_axis": "along c", "isotope": "191Ir", "quadrupole_coupling_size_MHz": 341, "highest_NQR_line_MHz": 187}, "Ir2": {"Vzz_1e21_V_per_m2": -6.66, "asymmetry": 0.75, "Vzz_axis": "at right angles to c", "isotope": "191Ir", "quadrupole_coupling_size_MHz": 132, "highest_NQR_line_MHz": 71.7}, "B": {"Vzz_1e21_V_per_m2": 0.29, "asymmetry": 0.3, "isotope": "11B", "quadrupole_coupling_size_MHz": 0.289, "highest_NQR_line_MHz": 0.147}}}, "ground_state": {"method": "r²SCAN", "program": "dft", "energy_above_hull_meV_per_atom": 0, "magnetic_order": "antiferromagnetic"}, "notes_on_the_results": {"notes": ["By Löwdin's projections in the DFT code, Ir1's d orbitals hold 7.89 electrons, and dxy + dx²−y² − (dxz + dyz)/2 − dz² is +0.07, with z along the axis of Vzz; Ir2's d orbitals hold 7.98 electrons, and dxy + dx²−y² − (dxz + dyz)/2 − dz² is +0.09, with z along the axis of Vzz. These counts move charge from anions to cations, so they compare only between sites with like neighbours, and to about 0.03 electron. A positive imbalance makes Vzz more positive, but uneven p orbitals, which aren't counted, often outweigh it.", "The gradient at Ir1 and Ir2 is less sure than the known error says.", "At Sc, Mn and B, a coarser mesh of k-points may change the gradient by up to a quarter, or by 0.04 × 10²¹ V/m² where it is small."]}, "run_times": {"this_property": ["r²SCAN single point with electric field gradients (20 atoms, 700 k-points, spin-polarised): 3.5 min on 16 vCPUs (Intel Xeon).", "r²SCAN single point with electric field gradients on a coarser k-mesh as a check (20 atoms, 324 k-points, spin-polarised): 3.9 min on 4 vCPUs (Intel Xeon).", "r²SCAN single point (20 atoms, 324 k-points, spin-polarised): 66 s on 16 vCPUs (Intel Xeon).", "Together these used 88 vCPU-minutes."]}}